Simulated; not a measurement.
{"molecule": "Si(CH2SiMe3)F3", "what": "The cross section and rate for the ionisation of trifluoro(trimethylsilylmethyl)silane by electrons, with its polarisability, in the gas", "formula": "C4H11F3Si2", "ligands": {"CH2SiMe3": "trimethylsilylmethyl"}, "about": "Each species is calculated as one molecule in vacuum, in its lowest form found. Molecules are chosen to fill series, and some have never been made.", "series": ["The ions of SiF3X, in the gas", "The ions of Si(CH2SiMe3)X3, in the gas"], "method": {"structure": "The lowest form found of the neutral, a singlet, from starts that the learned potential OrbMol-v2 proposed. It was relaxed in ωB97X-D3(BJ), in PySCF.", "cross_section": "The binary-encounter-Bethe (BEB) model of Kim and Rudd (Phys. Rev. A 50, 3954), a formula with no fitted constant, on the binding and kinetic energies of Hartree–Fock orbitals from PySCF 2.15.1. Those are in def2-TZVP. The level with the largest share (98%) of the orbital that ωB97X-D3(BJ)'s ion lacks is moved to ωB97M-V's vertical ionisation energy, as is any that lies above that, and the others keep Hartree–Fock's energies, which are often too deep. The rates depend strongly on those levels, so they're rougher than the peak. It's the total over all the ions that a collision gives, but leaves out excitation followed by autoionisation. Orbitals of like energies are listed together. Atoms beyond Ne have that basis uncontracted, and SBKJC core potentials, after Huo and Kim (Chem. Phys. Lett. 319, 576). Ionisation from those cores is left out.", "on_G₀W₀'s_levels": "The same sum, on ωB97X-D3(BJ)'s orbitals in that basis, with their binding energies from PySCF's G₀W₀ (density-fitted, by analytic continuation), and with no level moved. Each estimates a band of the photoelectron spectrum, without spin–orbit coupling, though beyond about 20 eV a real band often breaks up into satellites. Levels that DFT puts deeper than 40 eV only keep DFT's energies, and are marked so. A level's make-up is Löwdin's, in the free atoms' orbitals.", "dipole_and_polarisability": "ωB97M-V without its VV10 term, in PySCF, with all electrons in x2c-TZVPPall and diffuse functions. The polarisability is the electronic part alone, from the dipole in small static fields."}, "checks_against_measurements": ["On 13 measured peak cross sections of main-group molecules (etchants, CO2 and halides of Si, Ga, Ge and Sn), BEB on Hartree–Fock's levels is off by a mean of 1.54 Å² (20.6%), and it misses the limits that were set beforehand (20% in values, 50% in their differences, and 85% of those with the right sign). Its mean signed error is -9.8%, and its largest is 3.71 Å². Its differences between related molecules are 38% off, and 10 of the 11 that are clearly not zero have the right sign. On those 13, BEB on G₀W₀'s levels is off by 22.7%, and misses the limits too. On 7 more (alcohols, oxides of nitrogen and C2H2), which are too few to judge, the two are off by 12.5% and 20.6%, or 16.1% and 19.5% with a rough value for SiMe4.", "The rates, and the cross sections away from the peak, aren't checked.", "On 240 measured photoelectron bands up to 20 eV, of 50 small closed-shell molecules with no metal (matched in order), G₀W₀ is off by a mean of 0.24 eV (1.6%) and at most 1.0 eV, which passes the limit of 3% that was set beforehand. On 58 measured first bands of closed shells, many with heavy atoms, G₀W₀ is off by a mean of 0.15 eV (1.3%) and at most 0.5 eV, which passes the limit of 3% that was set beforehand. Radicals' aren't checked.", "On 16 measured polarisabilities (of hydrides, halides, three metallocenes and OsO4), ωB97M-V is off by a mean of 0.31 Å³ (3.6%), which passes the limit of 6% that was set beforehand, as do its trends. It had no case like this one, so this counts as unchecked."], "vertical_ionisation_energy_eV": {"ωB97M-V": 10.78, "PBE0-D3(BJ)": 10.47, "r²SCAN-D4": 10.2, "B2GP-PLYP-D3(BJ)": 10.78, "CCSD(T)": 10.92}, "Hartree–Fock_orbitals_[binding_eV,kinetic_eV,electrons]": [[11.9, 29.2, 4, "moved to the ionisation energy"], [12.2, 30.3, 2], [14.1, 33.3, 2], [14.6, 26.7, 4], [15.2, 26.4, 4], [15.6, 25.2, 4], [16.0, 27.0, 2], [17.3, 28.7, 2], [17.5, 87.5, 2], [18.0, 80.7, 4], [18.7, 80.6, 4], [19.3, 71.2, 2], [20.1, 76.5, 4], [21.9, 68.1, 2], [25.3, 33.0, 4], [25.8, 32.7, 2], [27.1, 27.6, 2], [43.7, 102.5, 6], [305.0, 435.9, 8], [715.7, 1013.4, 6]], "BEB_cross_section_Å²": {"12 eV": 0.283, "15 eV": 1.31, "20 eV": 4.81, "30 eV": 11.1, "50 eV": 16.7, "70 eV": 18.3, "100 eV": 18.3, "200 eV": 15.1, "500 eV": 9.13, "1000 eV": 5.61}, "its_peak": {"eV": 83, "Å²": 18.5}, "BEB_rate_coefficient_for_Maxwellian_electrons_m³_per_s": {"kT = 2 eV": {"value": 2.2e-16, "with_the_methods'_highest_and_lowest_ionisation_energies": [2.1e-16, 2.8e-16]}, "kT = 3 eV": {"value": 2.2e-15, "with_the_methods'_highest_and_lowest_ionisation_energies": [2.1e-15, 2.6e-15]}, "kT = 5 eV": {"value": 1.7e-14, "with_the_methods'_highest_and_lowest_ionisation_energies": [1.7e-14, 1.9e-14]}, "kT = 10 eV": {"value": 1.1e-13, "with_the_methods'_highest_and_lowest_ionisation_energies": [1.1e-13, 1.1e-13]}}, "on_G₀W₀'s_levels": {"G₀W₀_levels_[binding_eV,kinetic_eV,electrons,make-up]": [[11.2, 30.2, 4, "69% C 2p"], [11.4, 32.1, 2, "69% C 2p"], [13.2, 38.7, 2, "57% C 2p"], [13.9, 27.7, 4, "58% C 2p, 39% H 1s"], [14.2, 31.2, 2, "56% C 2p, 32% H 1s"], [14.5, 34.1, 4, "52% C 2p, 30% H 1s"], [15.0, 50.7, 2, "41% F 2p, 35% C 2p"], [15.1, 47.5, 2, "37% C 2p, 36% F 2p"], [15.1, 71.4, 2, "71% F 2p"], [15.7, 68.5, 2, "71% F 2p"], [15.8, 59.5, 2, "56% F 2p, 26% C 2p"], [16.2, 33.3, 2, "48% C 2p"], [16.5, 78.5, 4, "93% F 2p"], [17.1, 59.8, 2, "66% F 2p"], [18.0, 74.7, 4, "85% F 2p"], [19.8, 67.0, 2, "71% F 2p"], [22.4, 33.7, 6, "51% C 2s, 34% H 1s"], [23.6, 27.6, 2, "48% C 2s, 26% H 1s"], [37.4, 105.7, 4, "88% F 2s"], [38.2, 96.9, 2, "81% F 2s"], [279.1, 435.5, 8, "99% C 1s", "DFT's"], [673.9, 1012.8, 6, "100% F 1s", "DFT's"]], "BEB_cross_section_Å²": {"12 eV": 0.235, "15 eV": 1.52, "20 eV": 5.74, "30 eV": 12.6, "50 eV": 18.7, "70 eV": 20.3, "100 eV": 20.2, "200 eV": 16.6, "500 eV": 10.0, "1000 eV": 6.16}, "its_peak": {"eV": 82, "Å²": 20.5}, "BEB_rate_coefficient_for_Maxwellian_electrons_m³_per_s": {"kT = 2 eV": 2.3e-16, "kT = 3 eV": 2.5e-15, "kT = 5 eV": 2e-14, "kT = 10 eV": 1.2e-13}, "agreement": "Its first level, at 11.12 eV, is 3% above ωB97M-V's vertical ionisation energy without its spin–orbit shift. Its peak is 11% above that on Hartree–Fock's levels, and its rate at kT = 3 eV is 13% above theirs."}, "in_ωB97M-V": {"dipole_moment_D": 2.89, "mean_polarisability_Å³": 14.3}, "atoms_in_ωB97X-D3(BJ)_Å": "Si 0.000 0.000 0.000; C 3.183 0.789 1.303; Si 2.835 -0.995 0.865; C 4.342 -1.771 0.076; C 2.339 -1.953 2.391; C 1.418 -1.069 -0.385; H 2.329 1.254 1.820; H 3.396 1.390 0.404; H 4.056 0.857 1.971; H 4.143 -2.813 -0.223; H 5.193 -1.779 0.776; H 4.652 -1.215 -0.824; H 1.439 -1.523 2.857; H 2.128 -3.007 2.150; H 3.149 -1.937 3.138; H 1.070 -2.112 -0.464; H 1.798 -0.774 -1.377; F -1.294 -0.346 -0.851; F 0.327 1.528 -0.279; F -0.433 -0.103 1.525", "run_times": ["ωB97X-D3(BJ) relaxations of a neutral species, with its vibrations, and its single points in four functionals and with spin–orbit coupling, and its ions at that structure, its Hartree–Fock orbitals and its dipole in small fields, in PySCF (20 atoms): 1,353 s on 8 vCPUs (AMD EPYC).", "ωB97X-D3(BJ) single points of a neutral and its cation, with the neutral's Hartree–Fock orbitals and G0W0 levels, in PySCF (20 atoms): 175 s on 8 vCPUs (Intel Xeon)."]}